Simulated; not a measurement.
{"formula": "HfNbMo", "space_group": "Amm2", "property": "Bader charges", "method": {"name": "r²SCAN, with Bader's analysis of the density", "program": "our DFT code", "known_error": "In our tests on over 100 crystals, our DFT code's and VASP's mean charges of an element differed by 0.01 e in the median, and by about 0.3 e at most, in perchlorates, where our DFT code's match a calculation with all the electrons."}, "notes": ["Sites are numbered by element in the order of the structure's list, and are given only where an element's atoms differ by 0.05 e or more.", "A Bader charge is not an oxidation state: in a salt it's usually smaller, and in an alloy it also counts how the atoms share the space.", "Our own script averages the atoms' charges, and gives any maximum of the density on a bond between two like atoms of a non-metal or metalloid to those atoms.", "Electrons between the atoms, as in an electride, count as an atom's unless the density has a maximum there.", "The values leave out spin–orbit coupling."], "values": {"mean_charges_e": {"Hf": 1.24, "Nb": -0.27, "Mo": -0.97}, "charges_of_unlike_sites_e": {"Hf1": 1.2, "Hf2": 1.27, "Nb1": -0.21, "Nb2": -0.33, "Mo1": -1.26, "Mo2": -0.86, "Mo3": -0.88}, "mean_basin_volumes_Å3": {"Hf": 16.1, "Nb": 19.3, "Mo": 21.0}}, "structure": {"cell": {"a": 8.796, "b": 5.489, "c": 9.341}, "sites": [["Hf", "4c", 0.1933, 0, 0], ["Hf", "4c", 0.318, 0, 0.3343], ["Nb", "4c", 0.2552, 0, 0.6655], ["Nb", "4d", 0, 0.243, 0.2531], ["Mo", "2a", 0, 0, 0.4985], ["Mo", "2b", 0.5, 0, 0.8381], ["Mo", "4e", 0.5, 0.2422, 0.0811]], "relaxed_in": "r²SCAN", "starting_structure": "a calculated one from the Alexandria database"}, "ground_state": {"method": "r²SCAN", "program": "our DFT code", "energy_above_hull_meV_per_atom": 25, "magnetic_order": "none"}, "notes_on_the_results": {"notes": ["The remaining notes are on the crystal's structure and ground state.", "Another structure of this formula, one from Alexandria in space group Imma, lies 21 meV per atom below the crystal."]}, "run_times": {"this_property": ["Our DFT code, r²SCAN single point with Bader charges (12 atoms, 384 k-points): 3.2 min on 4 vCPUs (Intel Xeon)."]}}